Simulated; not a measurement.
{"step": "H2O2* + Cl* → OOH* + HCl*", "face": "Rh(111)", "about": "Part of a network of reactions for the thermal atomic layer deposition of Rh on itself. The slab was cut from the crystal at rev-vdW-DF2's lattice (a = 3.811 Å), and is 6.6 Å thick, with its lowest 50% of atoms held. In rev-vdW-DF2's tests of this slab with Cl, CO and an adatom, a finer k-mesh than the energies' moved an energy of adsorption by up to 0.01 eV (0.6%), a wider cell (where the site was the same) by 0.04 eV (2.1%), and more held layers by 0.06 eV (3.0%), where the percentages are of those energies' mean size. The clean slab has no moment in rev-vdW-DF2, but r²SCAN+rVV10 has a magnetic state that is 3 meV an atom lower, which isn't used.", "method": "Plane-wave PAW DFT in our DFT code. rev-vdW-DF2 made the structures and vibrations, from starts that learned potentials proposed, and r²SCAN+rVV10, optB88-vdW and RPBE are single points on those structures. optB88-vdW is close kin to rev-vdW-DF2, so their agreement shows little, and RPBE has no dispersion, so it binds large fragments too weakly. A star marks what is adsorbed. Each fragment is alone in its cell on a clean face, where a film that grows is crowded and rough. Energies are electronic, with no zero-point energy unless they say so. The slab is Rh64, with its lowest 32 atoms held, in a cell of 1.01 nm² by 22.5 Å, with a dipole correction. Its k-mesh is 2×2 shifted for structures and 3×3 shifted for energies, which are extrapolated from a Gaussian smearing of 0.2 eV. Each energy had a search for lower electronic states. rev-vdW-DF2's also tested for a magnet, and the other methods have spin only where it found one. Wavenumbers are with the slab held still, so by the reduced mass the stretch of a bond to one of its atoms is too low, by up to about half where that atom is much the lighter. Reactants and products are each at their lowest found, and apart, from runs that aren't among those timed here. Atoms count as bonded within 1.22 times the sum of their covalent radii plus 0.1 Å, and hollows of different stacking aren't told apart.", "search": "The learned potential PET-MAD began 36 scans and 80 guesses with the bonds half made, and refined the lowest. DFT tried 1 of the lowest paths, and a lower one may exist. Moves between sites and conformers are taken to be faster than the step. One calculator jumped between all these structures, which is the likely cause of any warning on its trajectory's energy.", "known_errors": ["Against 15 barriers of small molecules on Ru, Rh, Ir and NiAl, derived from measurements (three are those of functionals that match molecular beams, one of them RPBE), the mean absolute error was 0.41 eV (46% of the mean size) in rev-vdW-DF2, 0.50 (55%) in r²SCAN+rVV10, 0.35 (39%) in optB88-vdW and 0.16 (18%) in RPBE. On average rev-vdW-DF2 put the 7 from the gas 0.56 eV (77%) too low, the 5 splittings on the surface 0.29 eV (31%) too low and the 3 recombinations 0.28 eV (22%) too high. In rev-vdW-DF2, 29 differences between them of over 0.2 eV (0.87 on average) were 58% off, and 86% had the right sign. So rev-vdW-DF2 missed our pass mark (0.2 eV and 25%, with differences under 50% off and 85% right in sign). RPBE met it. Trends between faces are barely tested. No measured case had a halogen, a precursor or a large ligand, or was on Mo or a silicide.", "A random 162 steps were searched again on PET-MAD alone, about three times as hard and from another seed. In rev-vdW-DF2 its top was over 0.1 eV lower (about 14% of a typical barrier) in 24, and that much higher in 11. Only 10 of the lower ones were converged saddles that lead to the products, and those were at most 0.5 eV lower.", "As a test of the program alone, VASP made r²SCAN+rVV10 single points on the same structures for 1099 steps of smaller fragments without spin. Its barriers differed from our DFT code's by a mean 0.004 eV (0.6% of their mean size), and by at most 0.03."], "outcome": "On the lowest proposed path DFT couldn't converge this step's saddle, so the barrier is only an estimate, which may be too high or too low. The top is no stationary point: DFT relaxed it with its reacting coordinates held where PET-MAD's path was highest, and with springs on any other bond within the adsorbate that was about to part. Its distances from the slab were held too, as a first relaxation slid away from that point or was otherwise unsound. ", "reaction_energy_eV": {"rev-vdW-DF2": 1.26, "r²SCAN+rVV10": 1.48, "optB88-vdW": 1.19, "RPBE": 1.19, "range": "0.29 eV, 23% of their mean size (0.29 eV without RPBE)", "signs": "agree"}, "in_rev-vdW-DF2": {"apart": {"H2O2*": "O to 1 Rh", "Cl*": "Cl to 3 Rh", "HCl*": "Cl to 1 Rh", "OOH*": "O to 3 Rh"}, "at_the_top": {"bonds_to_the_slab_Å": {"O3–Rh(s)": [2.02, 2.07], "Cl5–Rh(s)": [2.55]}, "own_bonds_Å": {"O1–H2": 0.99, "O1–O3": 1.5, "H4–Cl5": 1.28}, "bader_charge_e": -0.46, "bader_charges_e": {"O1": -0.57, "H2": 0.53, "O3": -0.5, "H4": 0.32, "Cl5": -0.24}, "work_function_eV": {"clean": 5.43, "with_it": 5.18}, "d_band_centre_of_the_bonded_atoms_when_clean_eV": -1.77, "largest_move_of_a_slab_atom_Å": 0.09, "wavenumbers_cm-1": "367i 76i 27i 59 77 117 217 260 271 323 396 493 1234 2893 3380", "structure_Å": "O1 0.00 0.00 2.77; H2 -0.71 -0.57 2.38; O3 0.65 0.51 1.51; H4 2.29 -0.92 2.92; Cl5 3.53 -0.98 2.63; Rh(s) -0.47 1.41 0.09; Rh(s) 0.88 -0.93 0.03; Rh(s) 3.62 -0.93 0.08"}}, "notes": ["In rev-vdW-DF2, r²SCAN+rVV10, optB88-vdW the top lies below the reactants or the products, so the barrier is only the rise to the higher of those."], "run_times": ["a search for a fragment's poses with the learned potential PET-MAD (68 atoms): 229 s on 16 vCPUs (AMD EPYC).", "a search for a step's saddles with the learned potential PET-MAD (69 atoms): 986 s on 16 vCPUs (AMD EPYC).", "rev-vdW-DF2 search for a saddle and its ends in our DFT code, with the learned potential PET-MAD choosing the steps (69 atoms): 5,185 s on 16 vCPUs (AMD EPYC).", "rev-vdW-DF2 relaxation of a slab in our DFT code (64 atoms): 27 s on 16 vCPUs (AMD EPYC).", "rev-vdW-DF2 single point on a slab in our DFT code, with a search for lower electronic states, 3 runs (64 to 69 atoms): 21 to 340 s each on 16 vCPUs (AMD EPYC).", "r²SCAN+rVV10 single point on a slab in our DFT code, with a search for lower electronic states, 2 runs (64 to 69 atoms): 103 to 229 s each on 16 vCPUs (AMD EPYC).", "optB88-vdW single point on a slab in our DFT code, with a search for lower electronic states, 2 runs (64 to 69 atoms): 43 to 64 s each on 16 vCPUs (AMD EPYC).", "RPBE single point on a slab in our DFT code, with a search for lower electronic states, 2 runs (64 to 69 atoms): 26 to 55 s each on 16 vCPUs (AMD EPYC).", "rev-vdW-DF2 relaxation of a held top in our DFT code, with the learned potential PET-MAD choosing the steps (69 atoms): 115 s on 16 vCPUs (AMD EPYC).", "rev-vdW-DF2 force constants of an adsorbate by finite differences in our DFT code (69 atoms): 577 s on 16 vCPUs (AMD EPYC)."]}